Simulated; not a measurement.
{"formula": "NaNpH2Cl8", "space_group": "P-1", "property": "Bader charges", "method": {"name": "r²SCAN+rVV10, with Bader's analysis of the density", "program": "our DFT code", "known_error": "In our tests on over 100 crystals, our DFT code's and VASP's mean charges of an element differed by 0.01 e in the median, and by about 0.3 e at most, in perchlorates, where our DFT code's match a calculation with all the electrons."}, "notes": ["Sites are numbered by element in the order of the structure's list, and are given only where an element's atoms differ by 0.05 e or more.", "A Bader charge is not an oxidation state: in a salt it's usually smaller, and in an alloy it also counts how the atoms share the space.", "Our own script averages the atoms' charges, and gives any maximum of the density on a bond between two like atoms of a non-metal or metalloid to those atoms.", "The values leave out spin–orbit coupling.", "The remaining notes are on the crystal's structure and ground state.", "The crystal's structure is within 0.1 Å of space group C2/m.", "A partly filled 5f shell has several states in r²SCAN, and a calculation can end in one that is up to 0.1 eV per atom above the lowest, with another gap and another ranking of the magnetic orders.", "The ground state's moments on neptunium are the spins alone, without the orbital moments that spin–orbit coupling brings. The real moments on neptunium, and their order, may be quite different, or they may vanish.", "r²SCAN puts the filled 5f levels of neptunium too high and the empty ones too low, so the real gap may be much wider than r²SCAN's, as it was by 1.5 to 2 eV in our tests of three dioxides.", "With spin–orbit coupling a gap in r²SCAN+rVV10 is usually too narrow, so it needn't be nearer the real one than the gap without.", "r²SCAN+rVV10 can choose the wrong magnetic order, or give one to a crystal that really has none."], "caution": "The crystal's structure or ground state is in some doubt; see the notes after the results.", "values": {"mean_charges_e": {"Na": 0.89, "Np": 2.37, "H": 0.35, "Cl": -0.5}, "charges_of_unlike_sites_e": {"Cl1": -0.56, "Cl2": -0.56, "Cl3": -0.49, "Cl4": -0.36}, "mean_basin_volumes_Å3": {"Na": 9.2, "Np": 16.9, "H": 4.2, "Cl": 33.0}}, "structure": {"cell": {"a": 6.292, "b": 6.329, "c": 7.856, "alpha": 89.39, "beta": 89.36, "gamma": 73.65}, "sites": [["Na", "1a", 0, 0, 0], ["Np", "1b", 0, 0, 0.5], ["H", "2i", 0.2852, 0.2834, 0.1767], ["Cl", "2i", 0.2345, 0.7631, 0.2709], ["Cl", "2i", 0.2346, 0.7627, 0.729], ["Cl", "2i", 0.2462, 0.2474, 0.4913], ["Cl", "2i", 0.28, 0.2775, 0.0121]], "relaxed_in": "r²SCAN+rVV10", "starting_structure": "a calculated one from the Alexandria database"}, "ground_state": {"method": "r²SCAN+rVV10", "program": "our DFT code", "energy_above_hull_meV_per_atom": 15, "magnetic_order": "ferromagnetic", "kind_of_order_is_decided_in_this_method": false}, "notes_on_the_results": {"notes": ["The remaining notes are on the crystal's structure and ground state.", "The crystal's relaxation moved far from the starting structure.", "The magnetic order is undecided, since the lowest states are too close to rank with confidence.", "The gap depends on the order: in r²SCAN+rVV10 and on the same k-points, another state, with opposed spins and no net moment, has a gap that is 0.07 eV wider."]}, "run_times": {"this_property": ["Our DFT code, r²SCAN+rVV10 single point with Bader charges (12 atoms, 144 k-points, spin-polarised): 76 s on 16 vCPUs (AMD EPYC)."]}}